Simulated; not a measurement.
{"formula": "CsCuThSe3", "space_group": "Cmcm", "property": "spin–orbit splittings at the band edges", "method": {"name": "r²SCAN with spin–orbit coupling", "program": "dft", "known_error": "In our tests on 11 semiconductors with no atom heavier than tellurium, r²SCAN's split-off energies were typically 5% under the measured ones (in Carrier and Wei, arXiv:cond-mat/0403409), while its gaps are usually too narrow, and its spin splittings have had only one test against measurement (Sakano et al., arXiv:1205.3005)."}, "notes": ["The bands, and so the gap, were made self-consistent with spin–orbit coupling, with no atom moved.", "The crystal has an inversion, which with time reversal keeps every level twofold, so no band's spins are split.", "Coordinates of k are in the reciprocal axes of the conventional cell.", "The remaining notes are on the crystal's structure and ground state.", "r²SCAN+rVV10 puts Cu's and Ag's filled d levels too high, so such a compound's gap is typically 0.6 to 1.1 eV too narrow, and can close."], "values": {"r²SCAN_gap_without_the_coupling_eV": 1.96, "r²SCAN_gap_with_the_coupling_eV": 1.94, "valence_top_at": "Γ", "conduction_bottom_at": "zone-boundary point k = (0, 1, 0)", "valence_spin_splitting_meV": 0, "valence_spin_splitting_coefficient_α_eV_Å": 0, "conduction_spin_splitting_meV": 0, "conduction_spin_splitting_coefficient_α_eV_Å": 0}, "structure": {"cell": {"a": 4.214, "b": 15.696, "c": 10.936}, "sites": [["Cs", "4c", 0, 0.2584, 0.25], ["Cu", "4c", 0, 0.5337, 0.25], ["Th", "4a", 0, 0, 0], ["Se", "4c", 0, 0.9427, 0.25], ["Se", "8f", 0, 0.3799, 0.5636]], "relaxed_in": "r²SCAN+rVV10", "starting_structure": "a calculated one from the Open Quantum Materials Database"}, "ground_state": {"method": "r²SCAN+rVV10", "program": "dft", "energy_above_hull_meV_per_atom": 0, "magnetic_order": "none"}, "notes_on_the_results": {"notes": ["Without the coupling, neither edge is a threefold level that lies clear of the other bands, so no split-off energy is given."]}, "run_times": {"this_property": ["r²SCAN single point, 2 runs (12 atoms): 20 s (48 k-points) and 35 s (120 k-points) on 4 vCPUs (Intel Xeon).", "r²SCAN single point with band energies (12 atoms, 48 k-points, bands at 49 k-points): 14 s on 16 vCPUs (Intel Xeon).", "r²SCAN single point with band energies (12 atoms, 48 k-points, bands at 8 k-points): 22 s on 4 vCPUs (Intel Xeon).", "r²SCAN+SOC single point with band energies (12 atoms, 48 k-points, with a search for the band edges over many further k-points): 37 s on 16 vCPUs (Intel Xeon).", "Together these used 19 vCPU-minutes."]}}